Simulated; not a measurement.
{"formula": "C12H10B2N2O2", "space_group": "P2_1/c", "property": "orbital make-up of the electronic states", "method": {"name": "r²SCAN+rVV10, with Löwdin's projections of the states", "program": "our DFT code", "known_error": "In our tests on 61 crystals, our DFT code and VASP agreed within 0.05 eV on a centre and 1 point on a share nine times in ten, but another choice of orbitals often changes a share by 10 to 60% of itself, and typically moves a centre by 0.1 eV, or by 0.3 for an early metal's d and 0.7 for a metal's p."}, "notes": ["Our DFT code projects the states on free atoms' orbitals, made orthogonal by Löwdin's method, and our own script averages over energy, so counts and shares are approximate.", "A shell's centre is the mean energy of the middle 80% of its filled states, over all its element's atoms, and its marks are the means around their 10% and 90% points. Its count includes its share of the bonds, so a formally empty shell has one too.", "Energies are from the valence-band top, and states are counted down to −12 eV. A shell may have gaps between its marks, so its centre is a mean and needn't be a level. Weight in a distant band can pull a mark far out, and the centre too.", "The shares of the highest filled and the lowest empty state are means over any states that are degenerate with them. Those within 0.3 eV can differ, since a flatter band nearby can outweigh that state.", "The rest of the states lies in shells that aren't named, such as most elements' outer s, or in no orbital, as between the atoms.", "The remaining notes are on the crystal's structure and ground state.", "In a crystal of molecules, the gap in r²SCAN+rVV10 was typically 35 to 45% narrower than by G₀W₀ in our tests."], "caution": "Some of these results are doubtful; see the notes after them.", "values": {"filled_shells": {"C 2p": {"electrons_per_atom": 2.8, "centre_eV": -4.97, "lower_mark_eV": -9.7, "upper_mark_eV": -0.8}, "H 1s": {"electrons_per_atom": 0.6, "centre_eV": -6.34, "lower_mark_eV": -10.3, "upper_mark_eV": -3.5}, "B 2p": {"electrons_per_atom": 1.6, "centre_eV": -4.4, "lower_mark_eV": -8.7, "upper_mark_eV": -1.1}, "O 2p": {"electrons_per_atom": 4.6, "centre_eV": -5.46, "lower_mark_eV": -9.8, "upper_mark_eV": -2.7}, "N 2p": {"electrons_per_atom": 4.0, "centre_eV": -5.89, "lower_mark_eV": -10.0, "upper_mark_eV": -1.6}}, "shares_within_0.3_eV_of_the_valence_band_top_percent": {"C 2p": 72, "N 2p": 17, "B 2p": 7, "O 2p": 4, "the rest": 1}, "shares_within_0.3_eV_of_the_conduction_band_bottom_percent": {"C 2p": 47, "B 2p": 38, "N 2p": 5, "O 2p": 5, "the rest": 4}, "shares_of_the_highest_filled_state_percent": {"C 2p": 68, "N 2p": 19, "B 2p": 7, "O 2p": 6, "the rest": 1}, "shares_of_the_lowest_empty_state_percent": {"C 2p": 47, "B 2p": 38, "N 2p": 5, "O 2p": 3, "H 1s": 1, "the rest": 5}}, "structure": {"cell": {"a": 9.035, "b": 6.368, "c": 10.691, "beta": 119.92}, "sites": [["C", "4e", 0.1211, 0.1903, 0.4252], ["C", "4e", 0.139, 0.2218, 0.3043], ["C", "4e", 0.1969, 0.0186, 0.5166], ["C", "4e", 0.2328, 0.0827, 0.2698], ["C", "4e", 0.2874, 0.6188, 0.9806], ["C", "4e", 0.3061, 0.5893, 0.8594], ["H", "4e", 0.0459, 0.1993, 0.9475], ["H", "4e", 0.0777, 0.1432, 0.7361], ["H", "4e", 0.1837, 0.5079, 0.1106], ["H", "4e", 0.248, 0.1066, 0.1764], ["H", "4e", 0.434, 0.7363, 0.277], ["B", "4e", 0.4443, 0.6117, 0.4754], ["O", "4e", 0.37, 0.7017, 0.5522], ["N", "4e", 0.4027, 0.7446, 0.3553]], "relaxed_in": "r²SCAN+rVV10", "starting_structure": "a measured one from the Crystallography Open Database"}, "ground_state": {"method": "r²SCAN+rVV10", "program": "our DFT code", "energy_above_hull_meV_per_atom": 258, "magnetic_order": "none"}, "notes_on_the_results": {"notes": ["What a shell has below the lowest energy that is counted, as in the 2s bands of N, O and F, is left out, so its count can be short. That limit may run through a band here, so the marks and centres of H 1s and N 2p may depend on it."]}, "run_times": {"this_property": ["Our DFT code, r²SCAN+rVV10 single point with density of states (56 atoms, 36 k-points, 378-point k-mesh for the density of states): 94 s on 16 vCPUs (Intel Xeon)."]}}